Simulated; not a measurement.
{"material": "amorphous SiO₂/largely crystalline HfO₂ with an oxide layer of 50% C and 50% Y", "family": "dipole layers between amorphous silica and largely crystalline hafnia", "design": {"dopant": "Y", "codopant": "C", "share": 50}, "added_cations_1e14_per_cm2": {"C": 3.63, "Y": 3.63}, "method": "Learned potentials made this structure. NEP89 quenched the two films, and PET-MAD relaxed them, and then, with every mass set to 25 u, melted the middle of the stack at 5000 K, held it at 3200 K for 4.5 ps, cooled it to 1400 K in 9 ps and then to 100 K, and relaxed it. r²SCAN at 500 eV (PAW, Γ point, dipole correction) then relaxed it for up to 12 steps, towards 0.12 eV/Å. Atoms tagged 0 stayed where the potentials put them, and those tagged 2 moved as one body. The undoped stacks' and crystalline oxides' values were calculated beforehand in the DFT code, with the same PAW files. A threshold shift is the vacuum step of a blank, which is the same stack with a layer of HfO₂, less this stack's. In trials with C alone, no chain of bonds joined the silica to the hafnia in 12 of 16 cells. The shift of such a cell is that of two separate faces with the oxide between them, and not of a bonded gate stack. About half of the carbon was free CO₂.", "check_against_measurements": "This method missed its check: for six elements, differences between mean shifts were 0.32 V off, where 0.25 was allowed and predicting no change gives 0.44. That supports a large change's direction, and not its size. The other quantities are unchecked. No measured shift was compared for C. Measured with Y alone, in other stacks: −0.14 V for 0.1 nm of its oxide, and −0.22 V for 0.7 nm (Zheng et al., IEEE Transactions on Electron Devices, 2022).", "limits": "There is no silicon channel, gate metal or fixed charge, and the layer was put at the interface by hand. The potentials have no explicit long-range electrostatics. PET-MAD's energies favour large dipoles more than r²SCAN's do, so it probably exaggerates differences between layers. The slab's free faces can set its gap. The melt's height is fixed by an assumed volume for each oxide, which the added thickness mostly repeats.", "note": "This is one small glass. Its step scatters from glass to glass by 0.6 to 1.2 V, depending on the layer, so only the mean of many is a prediction. A state's shares are as the DFT code divides it among the atoms, and another division would give other shares.", "zero_of_the_shifts": "The blank only adds HfO₂ to HfO₂, which should shift nothing, yet its vacuum step lies 0.26 ± 0.05 V from that of the stack with no layer, for an unknown cause. So the zero of these shifts is unsure by about that much, and those from the blank were mostly more negative than the measured ones.", "threshold_shift_of_all_cells_V": {"mean": -0.481, "standard_error": 0.088, "cells": 124, "mean_from_the_stack_with_no_layer": -0.215}, "r2SCAN": {"vacuum_step_hafnia_less_silica_eV": -1.769, "slab_gap_eV": 4.147, "highest_filled_state_shares": {"O": 0.95, "Si": 0.0, "Hf": 0.03, "Y": 0.01, "C": 0.01}, "lowest_empty_state_shares": {"O": 0.4, "Si": 0.0, "Hf": 0.6, "Y": 0.0, "C": 0.0}, "threshold_shift_V": 0.715, "largest_force_left_eV_per_angstrom": 0.155, "dopants": {"C": {"effective_coordination_number": 2.94, "oxygen_bond_angstrom": 1.283, "share_of_its_oxygens_on_Si": 0.0, "share_of_its_oxygens_on_Hf": 0.58}, "Y": {"effective_coordination_number": 5.43, "oxygen_bond_angstrom": 2.278, "share_of_its_oxygens_on_Si": 0.14, "share_of_its_oxygens_on_Hf": 0.62}}, "Si_O_Si_bridges": 47, "oxygens_on_one_Si": 2, "O_O_bonds": 0}, "structure_from_the_learned_potentials": {"cell_angstrom": [10.5, 10.5, 30.0], "elements": "O Si O O O Si Si Si Si O O Si O O Si O O Si O O O Si O O O O O Si Si Si O O O O O Si O Si O Si O O O Si Si O O O Si Si O O Si O Si O O O O O O Si O O Si O O O O O O Si Hf O O Hf O Hf O Hf O O Hf O Hf O O O O O Hf Hf Hf O O Hf O O O Hf O Hf O Hf O O O O Hf Hf Hf Hf O Hf O O O Hf O O O O O Hf O Hf O O O O Hf O O O O Hf O O O O O Hf O O Y O O O O O O O Y O C O C O O C Y O O O C Y", "tags": "0001011010000111101011011110001101000101110000011001111010000110010101112222112111222211111122212211222211112211122221122121221111122111212222111111111111111111111111", "positions_angstrom": [[9.705, 2.914, 5.381], [5.353, 4.503, 6.792], [2.316, 9.972, 5.906], [6.296, 3.79, 10.764], [0.91, 6.389, 7.722], [9.274, 6.238, 11.912], [4.699, 0.89, 11.295], [0.956, 6.766, 6.123], [1.644, 7.139, 11.736], [6.154, 0.969, 7.988], [7.594, 1.298, 5.82], [10.492, 2.656, 8.532], [0.578, 3.699, 7.436], [7.589, 8.566, 10.504], [5.373, 3.488, 12.071], [1.558, 7.278, 10.117], [2.12, 10.054, 10.268], [9.18, 1.547, 6.158], [5.422, 10.255, 10.32], [6.654, 5.392, 6.413], [1.206, 3.538, 11.74], [2.218, 9.983, 11.888], [1.204, 1.643, 8.91], [0.884, 0.138, 12.529], [8.089, 7.118, 12.663], [5.552, 1.865, 12.265], [9.318, 4.627, 12.155], [7.882, 5.614, 7.418], [3.874, 9.891, 6.443], [2.011, 6.292, 8.908], [0.159, 6.944, 12.343], [6.354, 6.303, 10.0], [5.508, 2.968, 6.275], [2.512, 5.833, 12.101], [10.183, 0.298, 5.808], [0.75, 9.684, 6.372], [4.953, 0.424, 5.74], [7.71, 7.174, 9.701], [9.308, 1.839, 7.757], [2.464, 4.443, 11.25], [10.08, 0.075, 10.237], [3.822, 3.704, 11.624], [0.666, 5.363, 5.3], [6.073, 1.426, 6.422], [3.725, 6.947, 6.605], [9.153, 5.271, 6.574], [5.13, 4.514, 8.413], [2.259, 4.853, 9.664], [10.106, 3.365, 11.474], [10.303, 4.247, 6.115], [4.221, 5.457, 6.148], [9.913, 3.352, 9.862], [0.933, 0.094, 9.325], [8.857, 9.825, 12.434], [6.315, 4.749, 9.503], [3.804, 10.355, 8.007], [9.562, 1.95, 12.071], [2.442, 7.147, 5.669], [4.506, 8.368, 6.368], [0.769, 9.697, 8.005], [0.193, 8.203, 5.906], [7.689, 8.706, 12.144], [6.397, 9.122, 12.952], [7.91, 7.113, 8.069], [4.909, 0.551, 8.957], [2.334, 8.447, 12.367], [7.689, 4.542, 8.64], [4.207, 1.699, 9.909], [3.37, 6.848, 8.201], [3.566, 0.272, 12.275], [9.028, 6.438, 10.32], [9.925, 0.373, 11.835], [0.933, 6.528, 24.262], [0.925, 2.526, 22.694], [0.933, 5.051, 22.878], [4.431, 1.274, 24.274], [5.668, 8.542, 17.353], [4.094, 7.381, 16.96], [2.682, 5.378, 24.694], [1.002, 2.256, 20.494], [4.356, 6.483, 18.818], [4.485, 9.493, 19.385], [6.18, 3.937, 23.168], [6.183, 0.126, 24.7], [0.929, 1.271, 24.274], [7.929, 10.305, 22.88], [6.191, 3.661, 21.068], [2.893, 1.22, 20.424], [2.582, 9.006, 20.933], [0.745, 9.032, 19.052], [9.787, 10.398, 18.452], [4.502, 2.424, 20.538], [7.931, 6.527, 24.265], [4.428, 7.775, 22.686], [0.931, 10.306, 22.872], [9.664, 4.78, 19.179], [2.68, 2.568, 24.648], [7.926, 2.528, 22.688], [6.195, 1.281, 19.971], [2.557, 10.034, 18.985], [6.183, 7.817, 24.642], [7.93, 1.276, 24.272], [4.432, 10.302, 22.885], [2.681, 3.936, 23.172], [9.778, 3.69, 20.987], [2.806, 8.732, 17.424], [2.579, 3.712, 21.015], [7.999, 9.446, 19.204], [6.181, 9.189, 23.17], [9.68, 9.192, 23.158], [7.827, 7.894, 20.589], [2.684, 5.104, 19.411], [4.411, 5.195, 16.12], [4.432, 6.522, 24.269], [2.675, 7.82, 24.639], [9.673, 2.572, 24.65], [7.927, 7.777, 22.679], [0.995, 7.724, 20.583], [7.2, 5.317, 16.932], [9.682, 5.382, 24.692], [4.43, 5.051, 22.879], [4.224, 0.474, 15.477], [9.681, 7.823, 24.629], [4.51, 7.765, 20.568], [4.428, 2.524, 22.689], [2.68, 9.188, 23.164], [6.157, 6.595, 20.642], [1.021, 3.568, 18.884], [0.747, 6.061, 19.47], [6.191, 9.03, 21.107], [6.209, 10.082, 18.531], [9.682, 0.128, 24.69], [6.181, 5.376, 24.693], [9.507, 1.179, 20.185], [9.695, 8.544, 21.118], [7.877, 2.322, 20.575], [2.676, 0.126, 24.693], [8.433, 6.269, 19.529], [7.93, 5.055, 22.877], [0.933, 7.777, 22.676], [6.178, 2.568, 24.643], [9.679, 3.939, 23.173], [9.912, 1.184, 16.984], [1.083, 0.983, 18.84], [6.321, 5.835, 14.698], [2.543, 5.491, 17.232], [2.784, 3.634, 16.002], [3.055, 1.012, 17.31], [5.775, 4.373, 13.322], [7.845, 8.31, 15.44], [4.32, 3.794, 19.094], [2.817, 6.51, 20.814], [6.275, 5.055, 19.139], [9.378, 8.911, 16.954], [4.186, 0.834, 16.669], [9.411, 4.771, 17.114], [8.285, 9.085, 16.346], [4.911, 7.52, 15.088], [7.534, 10.151, 16.646], [8.37, 5.048, 16.385], [5.899, 9.436, 14.99], [7.974, 3.549, 19.058], [8.444, 5.067, 15.134], [5.263, 1.013, 17.366], [3.252, 4.714, 16.419], [1.154, 2.307, 17.048]]}, "structure_after_r2SCAN": {"cell_angstrom": [10.5, 10.5, 30.0], "elements": "O Si O O O Si Si Si Si O O Si O O Si O O Si O O O Si O O O O O Si Si Si O O O O O Si O Si O Si O O O Si Si O O O Si Si O O Si O Si O O O O O O Si O O Si O O O O O O Si Hf O O Hf O Hf O Hf O O Hf O Hf O O O O O Hf Hf Hf O O Hf O O O Hf O Hf O Hf O O O O Hf Hf Hf Hf O Hf O O O Hf O O O O O Hf O Hf O O O O Hf O O O O Hf O O O O O Hf O O Y O O O O O O O Y O C O C O O C Y O O O C Y", "tags": "0001011010000111101011011110001101000101110000011001111010000110010101112222112111222211111122212211222211112211122221122121221111122111212222111111111111111111111111", "positions_angstrom": [[9.705, 2.914, 5.381], [5.353, 4.503, 6.792], [2.316, 9.972, 5.906], [6.309, 3.73, 10.719], [0.91, 6.389, 7.722], [9.292, 6.236, 11.887], [4.7, 0.894, 11.285], [0.956, 6.766, 6.123], [1.639, 7.14, 11.732], [6.154, 0.969, 7.988], [7.594, 1.298, 5.82], [10.492, 2.656, 8.532], [0.578, 3.699, 7.436], [7.602, 8.565, 10.473], [5.405, 3.489, 12.05], [1.549, 7.275, 10.117], [2.111, 10.046, 10.267], [9.18, 1.547, 6.158], [5.429, 10.258, 10.318], [6.654, 5.392, 6.413], [1.226, 3.509, 11.722], [2.222, 9.977, 11.882], [1.204, 1.643, 8.91], [0.886, 0.128, 12.533], [8.071, 7.107, 12.616], [5.548, 1.864, 12.268], [9.349, 4.631, 12.131], [7.882, 5.614, 7.418], [3.874, 9.891, 6.443], [2.011, 6.292, 8.908], [0.148, 6.976, 12.34], [6.376, 6.278, 10.027], [5.508, 2.968, 6.275], [2.481, 5.822, 12.106], [10.183, 0.298, 5.808], [0.75, 9.684, 6.372], [4.953, 0.424, 5.74], [7.719, 7.16, 9.692], [9.308, 1.839, 7.757], [2.476, 4.439, 11.246], [10.08, 0.08, 10.239], [3.849, 3.73, 11.627], [0.666, 5.363, 5.3], [6.073, 1.426, 6.422], [3.725, 6.947, 6.605], [9.153, 5.271, 6.574], [5.13, 4.514, 8.413], [2.262, 4.855, 9.665], [10.125, 3.358, 11.464], [10.303, 4.247, 6.115], [4.221, 5.457, 6.148], [9.912, 3.35, 9.86], [0.931, 0.095, 9.321], [8.857, 9.821, 12.426], [6.318, 4.731, 9.497], [3.804, 10.355, 8.007], [9.579, 1.951, 12.084], [2.442, 7.147, 5.669], [4.506, 8.368, 6.368], [0.769, 9.697, 8.005], [0.193, 8.203, 5.906], [7.692, 8.716, 12.101], [6.379, 9.122, 12.881], [7.91, 7.113, 8.069], [4.909, 0.551, 8.957], [2.341, 8.442, 12.364], [7.689, 4.542, 8.64], [4.201, 1.7, 9.905], [3.37, 6.848, 8.201], [3.567, 0.272, 12.259], [9.05, 6.441, 10.302], [9.93, 0.373, 11.833], [0.888, 6.306, 23.97], [0.88, 2.304, 22.402], [0.888, 4.83, 22.586], [4.386, 1.052, 23.982], [5.711, 8.115, 17.363], [4.057, 7.158, 16.725], [2.638, 5.156, 24.402], [0.944, 2.048, 20.199], [4.268, 6.235, 18.595], [4.404, 9.344, 19.179], [6.136, 3.716, 22.876], [6.138, -0.096, 24.408], [0.884, 1.049, 23.982], [7.884, 10.083, 22.588], [6.14, 3.45, 20.772], [2.83, 1.04, 20.148], [2.513, 8.804, 20.663], [0.709, 8.794, 18.749], [9.741, 10.156, 18.163], [4.445, 2.239, 20.236], [7.887, 6.305, 23.972], [4.383, 7.553, 22.394], [0.886, 10.084, 22.58], [9.622, 4.567, 18.886], [2.635, 2.346, 24.356], [7.881, 2.306, 22.396], [6.129, 1.108, 19.603], [2.499, 9.838, 18.734], [6.139, 7.596, 24.35], [7.886, 1.054, 23.98], [4.387, 10.081, 22.593], [2.636, 3.714, 22.88], [9.711, 3.473, 20.697], [2.848, 8.598, 17.154], [2.535, 3.512, 20.731], [7.981, 9.233, 18.949], [6.136, 8.967, 22.878], [9.635, 8.97, 22.866], [7.798, 7.671, 20.297], [2.627, 4.909, 19.142], [4.331, 5.054, 15.878], [4.387, 6.3, 23.977], [2.63, 7.598, 24.347], [9.629, 2.35, 24.358], [7.882, 7.555, 22.387], [0.944, 7.513, 20.3], [7.238, 5.192, 16.624], [9.637, 5.161, 24.4], [4.386, 4.829, 22.587], [3.82, 0.279, 15.128], [9.637, 7.601, 24.337], [4.457, 7.545, 20.274], [4.383, 2.302, 22.397], [2.635, 8.967, 22.872], [6.113, 6.387, 20.351], [0.966, 3.349, 18.595], [0.693, 5.834, 19.232], [6.162, 8.828, 20.787], [6.152, 9.815, 18.341], [9.638, -0.094, 24.398], [6.136, 5.154, 24.4], [9.432, 0.979, 19.873], [9.654, 8.345, 20.833], [7.822, 2.136, 20.266], [2.632, -0.096, 24.401], [8.394, 6.047, 19.246], [7.886, 4.833, 22.585], [0.888, 7.555, 22.383], [6.133, 2.347, 24.351], [9.634, 3.718, 22.881], [9.873, 0.919, 16.69], [1.014, 0.77, 18.567], [6.53, 6.026, 14.408], [2.464, 5.356, 16.99], [2.714, 3.476, 15.798], [3.052, 0.872, 17.143], [5.888, 4.415, 13.235], [7.675, 8.054, 15.239], [4.266, 3.585, 18.793], [2.757, 6.315, 20.558], [6.232, 4.876, 18.806], [9.305, 8.608, 16.679], [4.005, 0.546, 16.327], [9.418, 4.546, 16.834], [8.196, 8.811, 16.124], [4.886, 7.487, 14.918], [7.489, 9.891, 16.446], [8.418, 4.94, 16.101], [5.769, 9.438, 14.874], [7.919, 3.356, 18.751], [8.565, 5.097, 14.867], [5.214, 0.458, 16.813], [3.183, 4.57, 16.183], [1.099, 2.083, 16.746]]}, "run_times": ["melt and quench of 2 cells with the learned potential PET-MAD, 64 runs (166 atoms): 2,106 to 6,745 s each on 4 vCPUs (AMD EPYC, Intel Xeon).", "r²SCAN relaxation, 125 runs (166 atoms): 161 to 999 s each on 16 vCPUs (AMD EPYC, Intel Xeon).", "HSE06 single point, 4 runs (166 atoms): 435 to 1,223 s each on 16 vCPUs (AMD EPYC, Intel Xeon)."]}